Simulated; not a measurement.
{"formula": "ZrFe4P2", "space_group": "P4_2/mnm", "property": "surface energy and work function", "of": {"face": "(1 1 0)", "terminations": ["2 Fe, with Fe2P at 0.88 Å beneath it as cut", "Zr2P2, with 2 Fe at 1.24 Å beneath it as cut"]}, "method": {"name": "r²SCAN on a slab", "program": "dft", "known_error": "In our r²SCAN tests on four faces of Fe and Ni, work functions were 0.25 to 1.0 eV too low, and Fe's mean surface energy matched measurement; other magnets' are untested."}, "notes": ["The slab was started in the crystal's magnetic order, and no other was tried at the face.", "The surface stress is rough: in our test on one face of a metal, it went from 0.8 to 1.9 N/m with the mesh and the thickness.", "The moments are sizes, for each element's outermost atoms, however deep those lie. Each is within a sphere whose radius is about 0.4 of its atom's shortest bond, so a change in that bond at the face changes the value by that alone.", "The cut breaks 33.2 Zr–Fe (3.07 to 3.09 Å), 16.6 Fe–P (2.30 to 2.32 Å), 8.3 Zr–P (2.78 to 2.87 Å) and 5.5 Fe–Fe (2.49 Å) bonds per nm², for the two new faces together.", "The slab's two sides differ, so its energy and stress are their means, and any pair of numbers is in the order of the terminations.", "The slab is bare and stoichiometric. A learned potential (PET-OMat) chose its cut and starting positions, from which r²SCAN relaxed it, with its middle held. A reconstruction may have been missed, and no other thickness was tried.", "The remaining notes are on the crystal's structure and ground state.", "r²SCAN can give a metal moments that are too large, or that the real one lacks, and can choose the wrong order."], "structure": {"cell": {"a": 7.029, "c": 3.637}, "sites": [["Zr", "2a", 0, 0, 0], ["Fe", "8i", 0.1598, 0.5898, 0], ["P", "4f", 0.289, 0.289, 0]], "relaxed_in": "r²SCAN", "starting_structure": "a calculated one from the Materials Project", "slab": {"atoms": 42, "thickness_A": 14.9, "surface_cell": {"a": 3.64, "b": 9.94, "gamma": 90.0}}}, "values": {"mean_surface_energy_J_per_m2": 1.89, "work_function_eV": [3.79, 3.79], "mean_tensile_surface_stress_averaged_over_directions_N_per_m": 1.7, "outer_atoms_move_out_from_slab_middle_A": [{"Fe": -0.14}, {"Zr": {"least": -0.27, "greatest": -0.17}, "P": 0.16}], "moment_within_spheres_of_topmost_atoms_μB": [{"Fe": 2.97}, {"Fe": 2.61}], "their_moment_within_spheres_in_the_crystal_μB": [{"Fe": 2.47}, {"Fe": 2.47}]}, "ground_state": {"method": "r²SCAN", "program": "dft", "energy_above_hull_meV_per_atom": 0, "magnetic_order": "ferromagnetic"}, "run_times": {"this_property": ["The learned potential PET-OMat, first guess at the structure, which DFT may not use (14 atoms): 12 s on 4 vCPUs (AMD EPYC).", "The learned potential PET-OMat, screening and relaxations of candidate slabs, 4 runs (at most 96 atoms): from 40 s (1 face) to 3.0 min (11 faces) on 16 vCPUs (AMD EPYC), summing to 6.2 min.", "r²SCAN relaxation in a fixed cell, 3 runs (spin-polarised, cell with vacuum): from 98 s (42 atoms, 36 k-points, 6 steps) to 2.9 min (42 atoms, 40 k-points, 6 steps) on 16 vCPUs (AMD EPYC), summing to 7.2 min.", "r²SCAN single point, 6 runs (spin-polarised): from 34 s (14 atoms, 1,152 k-points) to 2.5 min (42 atoms, 90 k-points, cell with vacuum) on 16 vCPUs (AMD EPYC), summing to 8.7 min.", "Together these used 5.9 vCPU-hours.", "These runs were for 3 cuts of its faces together."]}}